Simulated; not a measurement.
{"formula": "Sc2Ni2Cu", "space_group": "Immm", "property": "Bader charges", "method": {"name": "r²SCAN, with Bader's analysis of the density", "program": "our DFT code", "known_error": "In our tests on over 100 crystals, our DFT code's and VASP's mean charges of an element differed by 0.01 e in the median, and by about 0.3 e at most, in perchlorates, where our DFT code's match a calculation with all the electrons."}, "notes": ["A Bader charge is not an oxidation state: in a salt it's usually smaller, and in an alloy it also counts how the atoms share the space.", "Our own script averages the atoms' charges, and gives any maximum of the density on a bond between two like atoms of a non-metal or metalloid to those atoms.", "Electrons between the atoms, as in an electride, count as an atom's unless the density has a maximum there."], "structure": {"cell": {"a": 3.999, "b": 5.115, "c": 7.441}, "sites": [["Sc", "4i", 0, 0, 0.2951], ["Ni", "4g", 0, 0.2708, 0], ["Cu", "2b", 0, 0.5, 0.5]], "relaxed_in": "r²SCAN", "starting_structure": "a calculated one from the Alexandria database"}, "values": {"mean_charges_e": {"Sc": 1.51, "Ni": -1.15, "Cu": -0.71}, "mean_basin_volumes_Å3": {"Sc": 11.3, "Ni": 18.1, "Cu": 17.2}}, "ground_state": {"method": "r²SCAN", "program": "our DFT code", "energy_above_hull_meV_per_atom": 1, "magnetic_order": "none"}, "run_times": {"this_property": ["Our DFT code, r²SCAN single point with Bader charges (5 atoms, 1,200 k-points): 22 s on 4 vCPUs (AMD EPYC)."]}}